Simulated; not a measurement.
{"formula": "EuV(PO4)2", "space_group": "C2/m", "property": "electric field gradients and quadrupole couplings", "method": {"name": "r²SCAN+U (U = 1 eV on V)", "program": "dft", "known_error": "In our tests on 74 crystals, none a known magnet or with a U, 83 quadrupole couplings lay typically 10% from the measured ones, but small ones can be far off, and in four salts with nearly degenerate d orbitals Fe's Mössbauer splittings were mostly 1.6 to 3 times too large."}, "notes": ["The gradients are for atoms at rest. Vzz is the tensor's principal value of largest size. A coupling is the size of eQVzz/h, for the isotope's tabulated quadrupole moment Q (Stone, IAEA, INDC(NDS)-0833, 2021). A site's number counts its element's sites in the structure's order.", "Spin–orbit coupling is left out, which can move the gradients at and beside Eu. In our tests it moved some heavy elements' by next to nothing, and Bi's in Bi₂Se₃ by over half.", "The gradients are those of the magnetic state, whose order, uneven filling of the orbitals or slight distortion can give a site a gradient or an asymmetry that the structure's symmetry forbids. Where it makes a site's atoms differ, the largest is given. An NQR line leaves out the hyperfine field of that order, which would split it.", "The remaining notes are on the crystal's structure and ground state.", "r²SCAN can make the volume of a compound of divalent Eu 5% too small. It also binds trivalent Eu too weakly, by about 0.6 eV for each Eu atom beyond its usual error, in our test against measurement.", "r²SCAN+U can choose the wrong magnetic order, or give one to a crystal that really has none."], "caution": "Some of these results are doubtful; see the notes after them.", "values": {"sites": {"Eu": {"Vzz_1e21_V_per_m2": null}, "V": {"Vzz_1e21_V_per_m2": -5.04, "asymmetry": 0.8, "Vzz_axis": "at 67° to its shortest bond (to O)", "isotope": "51V", "quadrupole_coupling_size_MHz": 6.34, "highest_NQR_line_MHz": 1.27}, "P": {"Vzz_1e21_V_per_m2": -1.65, "asymmetry": 0.26}, "O1": {"Vzz_1e21_V_per_m2": 9.11, "asymmetry": 0.1, "isotope": "17O", "quadrupole_coupling_size_MHz": 5.64, "highest_NQR_line_MHz": 1.69}, "O2": {"Vzz_1e21_V_per_m2": 7.62, "asymmetry": 0.19, "isotope": "17O", "quadrupole_coupling_size_MHz": 4.72, "highest_NQR_line_MHz": 1.4}, "O3": {"Vzz_1e21_V_per_m2": 8.81, "asymmetry": 0.34, "isotope": "17O", "quadrupole_coupling_size_MHz": 5.45, "highest_NQR_line_MHz": 1.6}}}, "structure": {"cell": {"a": 7.902, "b": 5.222, "c": 7.153, "beta": 93.96}, "sites": [["Eu", "2a", 0, 0, 0], ["V", "2c", 0, 0, 0.5], ["P", "4i", 0.3675, 0, 0.7235], ["O", "4i", 0.2348, 0, 0.5573], ["O", "4i", 0.2981, 0, 0.9164], ["O", "8j", 0.0229, 0.2556, 0.2918]], "relaxed_in": "r²SCAN+U (U = 1 eV on V)", "starting_structure": "a calculated one from the Alexandria database"}, "ground_state": {"method": "r²SCAN+U", "program": "dft", "energy_above_hull_meV_per_atom": 9, "magnetic_order": "ferromagnetic", "kind_of_order_is_decided_in_this_method": false}, "notes_on_the_results": {"notes": ["In 10²¹ V/m², Vzz comes out as −19.9 (asymmetry 0.59) at Eu. That isn't given as a value, since the f shell isn't half full, and this calculation can't be relied on for which of its orbitals are filled.", "By Löwdin's projections, V's d orbitals hold 3.11 electrons, and dxy + dx²−y² − (dxz + dyz)/2 − dz² is −0.35, with z along the axis of Vzz. These counts move charge from anions to cations, so they compare only between sites with like neighbours, and to about 0.03 electron. A positive imbalance makes Vzz more positive, but uneven p orbitals, which aren't counted, often outweigh it.", "At P, O1, O2 and O3, a coarser mesh of k-points may change the gradient by up to a quarter, or by 0.04 × 10²¹ V/m² where it is small.", "Where the asymmetry is near 1, Vzz's sign and axis say little.", "The remaining notes are on the crystal's structure and ground state.", "The crystal lies 9 meV per atom above another structure of this formula, one built by analogy with a form of SrTiP₂O₈, in space group C2/c.", "Its Eu has a moment of about 6 μB, which marks it as trivalent, or nearly so. The real trivalent ion has no moment in its ground state, since its orbital moment, which is left out here, cancels its spin. r²SCAN+U also puts its one empty majority-spin 4f level at or just above the Fermi level, which closes any real gap or makes it far too narrow.", "The magnetic order is undecided, since the lowest states are too close to rank with confidence.", "The electrons with a U may settle in several states, and this is the lowest that a search found in this cell.", "The ground state's Fermi level lies about 0.1 eV below a gap of about 0.9 eV, with 1 hole between them for every 12 atoms. r²SCAN puts europium's filled 4f states too high, which often closes a gap, and then makes its magnetic order unreliable. In that functional the crystal's electrons nearly fill whole bands, so the real one may well be a semiconductor."]}, "run_times": {"this_property": ["r²SCAN+U single point with electric field gradients, 2 runs (12 atoms, spin-polarised): 53 s (675 k-points) and 2.8 min (1,280 k-points) on 16 vCPUs.", "r²SCAN+U single point (12 atoms, 768 k-points, spin-polarised): 1.9 min on 16 vCPUs (Intel Xeon).", "Together these used 90 vCPU-minutes."]}}